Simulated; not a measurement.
{"formula": "Y2Au2Al3", "space_group": "C2/m", "property": "electric field gradients and quadrupole couplings", "method": {"name": "r²SCAN", "program": "dft", "known_error": "These runs use's own PAW data, which differ from the ground state's."}, "notes": ["The gradients are for atoms at rest. Vzz is the tensor's principal value of largest size. A coupling is the size of eQVzz/h, for the isotope's tabulated quadrupole moment Q (Stone, IAEA, INDC(NDS)-0833, 2021). A site's number counts its element's sites in the structure's order.", "Spin–orbit coupling is left out, which can move the gradients at and beside Au. In our tests it moved some heavy elements' by next to nothing, and Bi's in Bi₂Se₃ by over half."], "caution": "Some of these results are doubtful; see the notes after them.", "values": {"sites": {"Y": {"Vzz_1e21_V_per_m2": -3.19, "asymmetry": 1.0}, "Au": {"Vzz_1e21_V_per_m2": 19.4, "asymmetry": 0.48, "Vzz_axis": "at 21° to its shortest bond (to Al)", "isotope": "197Au", "quadrupole_coupling_size_MHz": 256, "highest_NQR_line_MHz": 133}, "Al1": {"Vzz_1e21_V_per_m2": -1.06, "asymmetry": 0.37, "isotope": "27Al", "quadrupole_coupling_size_MHz": 3.74, "highest_NQR_line_MHz": 1.09}, "Al2": {"Vzz_1e21_V_per_m2": 1.47, "asymmetry": 0.56, "isotope": "27Al", "quadrupole_coupling_size_MHz": 5.23, "highest_NQR_line_MHz": 1.49}}}, "structure": {"cell": {"a": 10.528, "b": 4.316, "c": 6.824, "beta": 114.91}, "sites": [["Y", "4i", 0.3524, 0, 0.219], ["Au", "4i", 0.3512, 0, 0.7615], ["Al", "2a", 0, 0, 0], ["Al", "4i", 0.1055, 0, 0.4312]], "relaxed_in": "r²SCAN", "starting_structure": "a calculated one from the Alexandria database"}, "ground_state": {"method": "r²SCAN", "program": "dft", "energy_above_hull_meV_per_atom": 45, "magnetic_order": "none"}, "notes_on_the_results": {"notes": ["By Löwdin's projections in the DFT code, Au's d orbitals hold 9.53 electrons, and dxy + dx²−y² − (dxz + dyz)/2 − dz² is +0.01, with z along the axis of Vzz. These counts move charge from anions to cations, so they compare only between sites with like neighbours, and to about 0.03 electron. A positive imbalance makes Vzz more positive, but uneven p orbitals, which aren't counted, often outweigh it.", "The gradient at Au is less sure than the known error says. Those of linear gold(I) were 11 to 38% too small, and those of square-planar gold(III) up to 1.9 mm/s off, most of all where the measured one is near zero.", "At Y, Al1 and Al2, a coarser mesh of k-points may change the gradient by up to a quarter, or by 0.04 × 10²¹ V/m² where it is small.", "Where the asymmetry is near 1, Vzz's sign and axis say little."]}, "run_times": {"this_property": ["r²SCAN single point with electric field gradients (7 atoms, 2,800 k-points): 2.6 min on 4 vCPUs (Intel Xeon).", "r²SCAN single point with electric field gradients on a coarser k-mesh as a check (7 atoms, 1,470 k-points): 82 s on 4 vCPUs (Intel Xeon).", "r²SCAN single point (7 atoms, 672 k-points): 8 s on 16 vCPUs (AMD EPYC).", "Together these used 18 vCPU-minutes."]}}